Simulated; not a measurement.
{"series": "Core levels after a step on hydroxylated monoclinic ZrO₂(-111), with 4.5 bridging OH per nm²: HfL₄ binds at O–H and loses L as HL", "what_changes": "the ligand L", "about": "These values are gathered from the members' own records, and the series may have further members that aren't given here. A pair of members is compared in the methods that have both. The methods disagree on it if two put it in opposite orders, each by more than any stated margin, and it's otherwise too close to tell if one is within that margin. Signs are counted likewise. A percentage is null where the mean size is within the margin. Agreement between methods doesn't show that they're right.", "quantities": [{"quantity": "Hf 4f7/2 binding energy from the clean face's vacuum level, in eV", "methods_and_checks": ["Plane-wave PAW DFT in VASP 6.6.1, as the difference of total energies with and without a core hole, corrected on a surface for the hole's periodic images. Each functional takes the same structure, which r²SCAN+rVV10 in our DFT code relaxed, mostly from a learned potential's proposal. Each element's binding energies are tied to one measured line, so the functionals' agreement on their size shows little, and it's their changes between members that test them. The runs have a frozen core, and on our test molecules r²SCAN's 2p shifts of Al, Si, P and S were on average 6 to 7% larger than all-electron PySCF's, by up to 0.6 eV, and some metals' were off by as large a share or more. A small shift whose initial- and final-state parts nearly cancel can be off by a larger one. A member with unlike atoms of an element gives the sort that its note names. Unless the quantity names an element, that atom can be of another element from one member to the next, as the one that binds comes first. Outside metals each face has its own zero, its vacuum level, so a change of binding energy between faces includes that of their potentials, and spectra wouldn't show it as it stands. Members can differ in their site and coverage, and their own records have the known errors."], "members": [{"member": "Cl", "note": "4f7/2 of Hf in Cl3Hf, bonded to 3 Cl, and to 3 O of the surface; its sort is unchecked against measurements", "r²SCAN": 21.37, "HSE06": 21.38, "PBEsol": 20.98}, {"member": "NEtMe", "note": "4f7/2 of Hf in C9H24HfN3, bonded to 3 N, and to 2 O of the surface; its sort is unchecked against measurements", "r²SCAN": 20.09, "HSE06": 20.07, "PBEsol": 19.82}, {"member": "NMe₂", "note": "4f7/2 of Hf in C6H18HfN3, bonded to 3 N, and to 2 O of the surface; its sort is unchecked against measurements", "r²SCAN": 20.1, "HSE06": 20.08, "PBEsol": 19.83}], "agreement": {"margin": 0.1, "all methods": {"on_each_member's_sign": {"agree": 3, "disagree": 0}, "on_each_pair's_order": {"agree": 2, "disagree": 0, "too_close_to_tell": 1}}, "HSE06 against r²SCAN": {"on_each_member's_sign": {"agree": 3, "disagree": 0}, "on_each_pair's_order": {"agree": 2, "disagree": 0, "too_close_to_tell": 1}, "mean_difference": -0.01, "mean_absolute_difference_as_percent_of_the_mean_size": 0.1, "mean_absolute_difference_in_changes_between_members_as_percent_of_their_mean_size": 2.3}, "PBEsol against r²SCAN": {"on_each_member's_sign": {"agree": 3, "disagree": 0}, "on_each_pair's_order": {"agree": 2, "disagree": 0, "too_close_to_tell": 1}, "mean_difference": -0.31, "mean_absolute_difference_as_percent_of_the_mean_size": 1.5, "mean_absolute_difference_in_changes_between_members_as_percent_of_their_mean_size": 9.4}}}, {"quantity": "shift from the substrate's own line, of a surface atom that the species has changed, in eV", "methods_and_checks": ["Plane-wave PAW DFT in VASP 6.6.1, as the difference of total energies with and without a core hole, corrected on a surface for the hole's periodic images. Each functional takes the same structure, which r²SCAN+rVV10 in our DFT code relaxed, mostly from a learned potential's proposal. Each element's binding energies are tied to one measured line, so the functionals' agreement on their size shows little, and it's their changes between members that test them. The runs have a frozen core, and on our test molecules r²SCAN's 2p shifts of Al, Si, P and S were on average 6 to 7% larger than all-electron PySCF's, by up to 0.6 eV, and some metals' were off by as large a share or more. A small shift whose initial- and final-state parts nearly cancel can be off by a larger one. A member with unlike atoms of an element gives the sort that its note names. Unless the quantity names an element, that atom can be of another element from one member to the next, as the one that binds comes first. Outside metals each face has its own zero, its vacuum level, so a change of binding energy between faces includes that of their potentials, and spectra wouldn't show it as it stands. Members can differ in their site and coverage, and their own records have the known errors."], "members": [{"member": "Cl", "note": "1s of surface O bonded to 2 Zr, and to Hf of the species; its sort is unchecked against measurements", "r²SCAN": -0.27, "HSE06": -0.24, "PBEsol": -0.28}, {"member": "NEtMe", "note": "3d5/2 of surface Zr bonded to 6 O, and to N of the species; its sort is unchecked against measurements", "r²SCAN": -0.04, "HSE06": 0.0, "PBEsol": -0.04}, {"member": "NMe₂", "note": "3d5/2 of surface Zr bonded to 6 O, and to N of the species; its sort is unchecked against measurements", "r²SCAN": -0.07, "HSE06": -0.05, "PBEsol": -0.08}], "agreement": {"margin": 0.1, "all methods": {"on_each_member's_sign": {"agree": 1, "disagree": 0, "too_close_to_tell": 2}, "on_each_pair's_order": {"agree": 2, "disagree": 0, "too_close_to_tell": 1}}, "HSE06 against r²SCAN": {"on_each_member's_sign": {"agree": 1, "disagree": 0, "too_close_to_tell": 2}, "on_each_pair's_order": {"agree": 2, "disagree": 0, "too_close_to_tell": 1}, "mean_difference": 0.03, "mean_absolute_difference_as_percent_of_the_mean_size": 23.7, "mean_absolute_difference_in_changes_between_members_as_percent_of_their_mean_size": 8.7}, "PBEsol against r²SCAN": {"on_each_member's_sign": {"agree": 1, "disagree": 0, "too_close_to_tell": 2}, "on_each_pair's_order": {"agree": 2, "disagree": 0, "too_close_to_tell": 1}, "mean_difference": -0.00667, "mean_absolute_difference_as_percent_of_the_mean_size": 5.3, "mean_absolute_difference_in_changes_between_members_as_percent_of_their_mean_size": 4.3}}}, {"quantity": "N 1s binding energy from the clean face's vacuum level, in eV", "methods_and_checks": ["Plane-wave PAW DFT in VASP 6.6.1, as the difference of total energies with and without a core hole, corrected on a surface for the hole's periodic images. Each functional takes the same structure, which r²SCAN+rVV10 in our DFT code relaxed, mostly from a learned potential's proposal. Each element's binding energies are tied to one measured line, so the functionals' agreement on their size shows little, and it's their changes between members that test them. The runs have a frozen core, and on our test molecules r²SCAN's 2p shifts of Al, Si, P and S were on average 6 to 7% larger than all-electron PySCF's, by up to 0.6 eV, and some metals' were off by as large a share or more. A small shift whose initial- and final-state parts nearly cancel can be off by a larger one. A member with unlike atoms of an element gives the sort that its note names. Unless the quantity names an element, that atom can be of another element from one member to the next, as the one that binds comes first. Outside metals each face has its own zero, its vacuum level, so a change of binding energy between faces includes that of their potentials, and spectra wouldn't show it as it stands. Members can differ in their site and coverage, and their own records have the known errors."], "members": [{"member": "NEtMe", "note": "1s of N in C9H24HfN3, bonded to 2 C and Hf, and to Zr of the surface; its sort is unchecked against measurements", "r²SCAN": 402.52, "HSE06": 402.61, "PBEsol": 402.69}, {"member": "NMe₂", "note": "1s of N in C6H18HfN3, bonded to 2 C and Hf, and to Zr of the surface; its sort is unchecked against measurements", "r²SCAN": 402.66, "HSE06": 402.75, "PBEsol": 402.83}], "agreement": {"margin": 0.1, "all methods": {"on_each_member's_sign": {"agree": 2, "disagree": 0}, "on_each_pair's_order": {"agree": 1, "disagree": 0}}, "HSE06 against r²SCAN": {"on_each_member's_sign": {"agree": 2, "disagree": 0}, "on_each_pair's_order": {"agree": 1, "disagree": 0}, "mean_difference": 0.09, "mean_absolute_difference_as_percent_of_the_mean_size": 0.0, "mean_absolute_difference_in_changes_between_members_as_percent_of_their_mean_size": 0.0}, "PBEsol against r²SCAN": {"on_each_member's_sign": {"agree": 2, "disagree": 0}, "on_each_pair's_order": {"agree": 1, "disagree": 0}, "mean_difference": 0.17, "mean_absolute_difference_as_percent_of_the_mean_size": 0.0, "mean_absolute_difference_in_changes_between_members_as_percent_of_their_mean_size": 0.0}}}, {"quantity": "C 1s binding energy from the clean face's vacuum level, in eV", "methods_and_checks": ["Plane-wave PAW DFT in VASP 6.6.1, as the difference of total energies with and without a core hole, corrected on a surface for the hole's periodic images. Each functional takes the same structure, which r²SCAN+rVV10 in our DFT code relaxed, mostly from a learned potential's proposal. Each element's binding energies are tied to one measured line, so the functionals' agreement on their size shows little, and it's their changes between members that test them. The runs have a frozen core, and on our test molecules r²SCAN's 2p shifts of Al, Si, P and S were on average 6 to 7% larger than all-electron PySCF's, by up to 0.6 eV, and some metals' were off by as large a share or more. A small shift whose initial- and final-state parts nearly cancel can be off by a larger one. A member with unlike atoms of an element gives the sort that its note names. Unless the quantity names an element, that atom can be of another element from one member to the next, as the one that binds comes first. Outside metals each face has its own zero, its vacuum level, so a change of binding energy between faces includes that of their potentials, and spectra wouldn't show it as it stands. Members can differ in their site and coverage, and their own records have the known errors."], "members": [{"member": "NEtMe", "note": "1s of C in C9H24HfN3, bonded to 3 H and N; its sort is unchecked against measurements", "r²SCAN": 290.27, "HSE06": 290.3, "PBEsol": 290.26}, {"member": "NMe₂", "note": "1s of C in C6H18HfN3, bonded to 3 H and N; its sort is unchecked against measurements", "r²SCAN": 290.08, "HSE06": 290.11, "PBEsol": 290.03}], "agreement": {"margin": 0.1, "all methods": {"on_each_member's_sign": {"agree": 2, "disagree": 0}, "on_each_pair's_order": {"agree": 1, "disagree": 0}}, "HSE06 against r²SCAN": {"on_each_member's_sign": {"agree": 2, "disagree": 0}, "on_each_pair's_order": {"agree": 1, "disagree": 0}, "mean_difference": 0.03, "mean_absolute_difference_as_percent_of_the_mean_size": 0.0, "mean_absolute_difference_in_changes_between_members_as_percent_of_their_mean_size": 0.0}, "PBEsol against r²SCAN": {"on_each_member's_sign": {"agree": 2, "disagree": 0}, "on_each_pair's_order": {"agree": 1, "disagree": 0}, "mean_difference": -0.03, "mean_absolute_difference_as_percent_of_the_mean_size": 0.0, "mean_absolute_difference_in_changes_between_members_as_percent_of_their_mean_size": 21.1}}}]}